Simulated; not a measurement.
{"formula": "CsF", "space_group": "Fm-3m", "property": "the gap and the moments in a hybrid functional", "method": {"name": "a hybrid functional, starting from the crystal as relaxed in r²SCAN", "program": "dft", "settings": {"hybrid": "PBE0"}, "run_in": "PBE0", "as_run": ["The DFT code calculated the crystal as relaxed in r²SCAN, with no atom moved, in PBE0, which has 25% exact exchange at every range, with the rest of exchange and correlation from PBE."], "in_general": "Bands and any moments are made self-consistent in the hybrid from the ground state's magnetic order, with atoms held and without spin–orbit coupling. The less a crystal screens, the more exact exchange it needs. In our tests against 125 nonmagnetic solids' measured gaps, HSE06 was mostly nearer where PBE0 gave under 5 eV, which averaged 0.5 too wide. PBE0 was nearer above. Beyond 6.5 eV both fell short. The DFT code gives the levels and the moments, and our own scripts find the band edges among them."}, "notes": ["The DFT code calculated the crystal as relaxed in r²SCAN, with no atom moved, in PBE0, which has 25% exact exchange at every range, with the rest of exchange and correlation from PBE."], "structure": {"cell": {"a": 6.012}, "sites": [["Cs", "4a", 0, 0, 0], ["F", "4b", 0.5, 0.5, 0.5]], "relaxed_in": "r²SCAN", "starting_structure": "a measured one from the Crystallography Open Database"}, "values": {"band_gap_by_PBE0_in_eV": 8.01}, "notes_on_the_results": {"notes": ["Band gap (PBE0): 8.01 eV, indirect, from X to Γ. The least direct gap is 8.30 eV, at X. r²SCAN's own gap is 6.14 eV, and its least direct gap is 6.23 eV."]}, "run_times": {"this_calculation": ["PBE0 single point with band energies (2 atoms, 5×5×5 k-mesh, bands at 2 k-points): 5 s on 16 vCPUs (AMD EPYC)."]}}